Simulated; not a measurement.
{"formula": "C5H12MgN2O9", "space_group": "P-1", "property": "effective masses", "method": {"name": "r²SCAN+rVV10 without spin–orbit coupling or phonons, as the bare bands' conductivity masses, averaged over each edge's carriers at 300 K", "program": "The DFT code and BoltzTraP2 26.3.1"}, "notes": ["A carrier's mass is the harmonic mean over directions.", "The distance to the next band is the least at one k-point, among the states within 0.1 eV of the edge.", "A density-of-states mass gives the effective density of states at 300 K, and can lie under the conductivity mass where a band isn't parabolic.", "Values are capped at 50 mₑ. A heavier mass is only rough, and the interpolation's noise can make it far too light.", "Coordinates of k are in the reciprocal axes of the conventional cell.", "The remaining notes are on the crystal's structure and ground state.", "In a crystal of molecules, the gap in r²SCAN+rVV10 was typically 35 to 45% narrower than by G₀W₀ in our tests."], "values": {"electron_mass_mₑ": 14, "electron_masses_by_direction_mₑ": {"at 19° from c": 6.2, "at 30° from the normal to the bc plane": 19, "normal to the ac plane": "over 50"}, "electron_density_of_states_mass_mₑ": 10, "effective_density_of_conduction_states_at_300_K_per_cm3": 8.3e+20, "conduction_bottom_at": "zone-boundary point k = (0, 0.5, 0.5)", "distance_to_the_next_conduction_band_eV": 0.05, "hole_mass_mₑ": 6.6, "hole_masses_by_direction_mₑ": {"along a": 2.4, "at 3° from the normal to the ac plane": 33, "normal to the ab plane": "over 50"}, "hole_density_of_states_mass_mₑ": 7.9, "effective_density_of_valence_states_at_300_K_per_cm3": 5.6e+20, "valence_top_at": "zone-boundary point k = (0, 0, 0.5)", "distance_to_the_next_valence_band_eV": 0.32}, "structure": {"cell": {"a": 6.93, "b": 8.279, "c": 10.063, "alpha": 80.31, "beta": 71.08, "gamma": 66.12}, "sites": [["N", "2i", 0.2433, 0.317, 0.1408], ["N", "2i", 0.2574, 0.4123, 0.9062], ["H", "2i", 0.1413, 0.6927, 0.5153], ["H", "2i", 0.1657, 0.6929, 0.6676], ["H", "2i", 0.1888, 0.9271, 0.5486], ["H", "2i", 0.2262, 0.7369, 0.0796], ["H", "2i", 0.2349, 0.839, 0.2522], ["H", "2i", 0.2487, 0.996, 0.13], ["H", "2i", 0.2738, 0.3835, 0.8063], ["H", "2i", 0.3085, 0.024, 0.5932], ["H", "2i", 0.3263, 0.3645, 0.5388], ["H", "2i", 0.3345, 0.8622, 0.7899], ["H", "2i", 0.3369, 0.0391, 0.8285], ["H", "2i", 0.5081, 0.3619, 0.6017], ["Mg", "2i", 0.2614, 0.1395, 0.3256], ["C", "2i", 0.2361, 0.477, 0.161], ["C", "2i", 0.2405, 0.497, 0.307], ["C", "2i", 0.2346, 0.6099, 0.0597], ["C", "2i", 0.2517, 0.2835, 0.0119], ["C", "2i", 0.2517, 0.5762, 0.9217], ["O", "2i", 0.0864, 0.7626, 0.5991], ["O", "2i", 0.2322, 0.6408, 0.3374], ["O", "2i", 0.2556, 0.9513, 0.2261], ["O", "2i", 0.2558, 0.3627, 0.3901], ["O", "2i", 0.2609, 0.0131, 0.5148], ["O", "2i", 0.2538, 0.1401, 0.9852], ["O", "2i", 0.2638, 0.681, 0.8166], ["O", "2i", 0.3543, 0.3805, 0.6243], ["O", "2i", 0.3924, 0.957, 0.7521]], "relaxed_in": "r²SCAN+rVV10", "starting_structure": "a measured one from the Crystallography Open Database"}, "ground_state": {"method": "r²SCAN+rVV10", "program": "dft", "energy_above_hull_meV_per_atom": 76, "magnetic_order": "none"}, "notes_on_the_results": {"notes": ["Electrons, whose edge lies at the zone-boundary point k = (0, 0.5, 0.5): 6.25 mₑ at 19° from c, 18.9 at 30° from the normal to the bc plane and 170 normal to the ac plane, with a harmonic mean of 13.7. Their density-of-states mass, with all bands and valleys, is 10.3 mₑ. At the edge's own wavevector, the next band lies 0.11 eV higher. Among the states within 0.1 eV of the edge, that vertical distance falls to about 0.05 eV.", "Holes, whose edge lies at the zone-boundary point k = (0, 0, 0.5): 2.36 mₑ along a, 33.3 at 3° from the normal to the ac plane and 1000 normal to the ab plane, with a harmonic mean of 6.61. Their density-of-states mass, with all bands and valleys, is 7.88 mₑ. At the edge's own wavevector, the next band lies 0.53 eV lower. Among the states within 0.1 eV of the edge, that vertical distance falls to about 0.32 eV."], "on_the_method": {"known_error": "We have no test on crystals of molecules or on bands as narrow as its electrons' and holes', whose masses depend strongly on the functional, and whose real carriers often hop as small polarons."}}, "run_times": {"this_property": ["r²SCAN+rVV10 single point with band energies, 4 runs (58 atoms, 24 k-points): from 17 s (bands at 62 k-points) to 63 s (bands at 320 k-points) on 16 vCPUs, summing to 2.7 min.", "BoltzTraP2, band interpolation and Boltzmann transport (58 atoms, 4 bands, 328 irreducible k-points): 2 s on 4 vCPUs (AMD EPYC).", "Together these used 43 vCPU-minutes."]}}